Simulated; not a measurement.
{"property": "XPS core-level shifts at a defect", "host": "4H-SiC", "formula": "SiC", "space_group": "P6_3mc", "defect": "an interstitial Ti", "symbol": "Ti_i(+4)", "charge": 4, "series": ["Core-level shifts of Ti in 4H-SiC", "Core-level shifts of the host's atoms around an interstitial guest in 4H-SiC"], "method": "Every value is calculated by DFT, and not measured, in the plane-wave PAW program VASP 6.6.1. The cell has 160 sites, on a lattice from r²SCAN in our DFT code, with one mean-value k-point, a cutoff of 410 eV and the PAW files C, Si_GW and Ti_sv. The start is the lowest state of this charge in an earlier search of many sites, shapes and spins, in r²SCAN and HSE06. Its relaxation is in the meta-GGA r²SCAN, as a closed shell. That state's bonds, charges and core levels are used to choose at most three atoms, within 5.5 Å of the defect. On that structure, r²SCAN, the screened hybrid HSE06 and the GGA PBEsol give each one's binding energy as the difference of two total energies (ΔSCF), without and with a whole core hole. Its electron leaves the cell, the valence electrons relax, and the atoms and the other core electrons are held. The hole has no spin, and there is no spin–orbit coupling. Such an energy holds a constant of the PAW file, so only its shift is given, from a reference in the same supercell. Our own code aligns each cell with the perfect one by its far atoms' core levels, and takes out the potential of a charged defect's images, as Kumagai and Oba's point charges (Phys. Rev. B 89, 195205) in the crystal's calculated static permittivity. Bader charges are from critic2, with the smooth valence density summed in the whole density's basins, so they can differ from all-electron ones. The warm-ups start from neutral atoms' density, which in a charged cell draws a harmless warning from VASP's mixer (BRMIX).", "definitions": "A positive shift is to a higher binding energy. It's that between two peaks of one sample, with one Fermi level, in the limit of few defects. A defect that moves the Fermi level also moves all the peaks together, which isn't counted. A charged defect's own potential is counted, with no screening by free carriers or by a nearby defect of the other sign. The initial-state part is from the Kohn–Sham core level in the ground state, and the screening part is the rest, which is negative where the electrons screen the hole better than at the reference. The final state is the one that an SCF with a closed shell reached, and there are no satellites, widths or intensities. Few atoms lie beside a dilute defect, so a shift doesn't show that its peak could be seen. A small v is a vacancy.", "lab_check": "This method missed its lab check, whose mark was a mean miss of 25%. On 36 shifts of a host's atom with one or two known bonds changed, r²SCAN's mean miss was 0.63 eV, or 56% of the measured shifts' mean size (59% in HSE06 and 52% in PBEsol). Of the 34 that were measured at 0.3 eV or more, it gave 33 the right sign and 1 almost no shift, but it gave the smaller shift of Si–H in silicon the wrong sign. All are lines of O, C, Si, Ge or As, so no metal's line was checked, and none was measured at a lone defect in a bulk crystal. They are of the same bond at a surface, at an interface or in a film, where its strain, screening and charge differ. Our shift was too large in 13 of the 14 where our defect was charged (mostly O–H), and too small in 15 of the 22 where it was neutral. On 6 shifts between two forms of a guest, mostly in heavily doped or implanted samples, r²SCAN's mean miss was 2.55 eV (89%), with every sign right. Most of that miss is from two shifts in SiO₂ between forms of opposite charge, which it made about 2.5 times too large.", "known_error": "In our tests in r²SCAN, a cell about twice as large moved 35 shifts at 16 charged defects by a mean 0.02 eV (1.5% of their mean size) and at most 0.08, and 12 shifts at 6 neutral ones by a mean 0.04 eV (6%) and at most 0.15, at a deep defect in silicon. A cutoff of 600 eV with harder PAW files for the light elements moved 20 shifts by a mean 0.01 eV (0.7%). Like atoms' core levels in the perfect cells differ by up to 0.04 eV, and mostly by under 0.01, so a shift of under 0.1 eV means little. Searching 47 defects again, with three times the random moves, found a state that was over 0.1 eV lower at 5 of their 154 stable charges (3%), all in oxides.", "notes": ["A list of an atom's neighbours stops at twelve or fourteen, and may skip mere contacts, so more atoms can lie within its range of lengths.", "In our tests on a few gas molecules, the frozen core of this PAW file for Si made Si 2p shifts about 10% larger than all-electron ΔSCF's in PySCF with bonds to F or Cl, and about 20% with bonds to O."], "lines": [{"line": "Ti 2p", "atom": "Ti1", "which": "the defect's own Ti", "neighbours_in_r²SCAN": "6 C at 1.97 to 2.44 Å and 6 Si at 2.33 to 2.48 Å", "Bader_charge_in_r²SCAN_e": 1.54, "against": "the line of Ti_Si(0) in the same crystal", "note": "With the hole the far atoms feel only part of the charge that they do of a hole in the perfect crystal (55% in r²SCAN and 53% in PBEsol). So some charge may have fallen towards that hole, or another final state may lie close by, and this shift is less sure.", "shift_eV": {"r²SCAN": 1.77, "HSE06": 2.07, "PBEsol": 1.66}, "agreement_between_methods": "The three methods agree on the sign. They span 0.41 eV, or 22% of their mean size.", "parts_in_r²SCAN_eV": {"initial_state": 2.09, "screening": -0.32}, "alignment_and_images_included_in_r²SCAN_eV": 1.43, "reference_sites_in_r²SCAN": [{"neighbours": "4 C at 2.00 to 2.02 Å", "Bader_charge_e": 1.77}]}, {"line": "C 1s", "atom": "C2", "which": "the C whose bonds the defect changes most, or one of several such, which is on or near a site of its own, 2.0 Å from the nearest part of the defect", "neighbours_in_r²SCAN": "4 Si at 1.94 to 2.11 Å and 1 Ti at 1.97 Å", "Bader_charge_in_r²SCAN_e": -2.41, "against": "the line of C on the same kind of site in the perfect crystal", "shift_eV": {"r²SCAN": 2.72, "HSE06": 2.83, "PBEsol": 2.63}, "shift_from_the_mean_line_of_all_its_sites_eV": {"r²SCAN": 2.7, "HSE06": 2.8, "PBEsol": 2.61}, "agreement_between_methods": "The three methods agree on the sign. They span 0.20 eV, or 7% of their mean size.", "parts_in_r²SCAN_eV": {"initial_state": 3.17, "screening": -0.45}, "alignment_and_images_included_in_r²SCAN_eV": 1.42, "reference_sites_in_r²SCAN": [{"is_this_atom's": true, "share": 0.5, "neighbours": "4 Si at 1.88 to 1.90 Å", "Bader_charge_e": -2.73, "shift_from_the_mean_eV": -0.03}, {"share": 0.5, "neighbours": "4 Si at 1.89 Å", "Bader_charge_e": -2.73, "shift_from_the_mean_eV": 0.03}]}, {"line": "Si 2p", "atom": "Si7", "which": "the Si whose bonds the defect changes most, or one of several such, which is on or near a site of its own, 2.3 Å from the nearest part of the defect", "neighbours_in_r²SCAN": "4 C at 1.77 to 2.10 Å and 1 Ti at 2.34 Å", "Bader_charge_in_r²SCAN_e": 2.62, "against": "the line of Si on the same kind of site in the perfect crystal", "shift_eV": {"r²SCAN": 2.29, "HSE06": 2.38, "PBEsol": 2.2}, "shift_from_the_mean_line_of_all_its_sites_eV": {"r²SCAN": 2.3, "HSE06": 2.4, "PBEsol": 2.22}, "agreement_between_methods": "The three methods agree on the sign. They span 0.18 eV, or 8% of their mean size.", "parts_in_r²SCAN_eV": {"initial_state": 2.4, "screening": -0.11}, "alignment_and_images_included_in_r²SCAN_eV": 1.41, "reference_sites_in_r²SCAN": [{"share": 0.5, "neighbours": "4 C at 1.88 to 1.89 Å", "Bader_charge_e": 2.74, "shift_from_the_mean_eV": -0.02}, {"is_this_atom's": true, "share": 0.5, "neighbours": "4 C at 1.89 to 1.90 Å", "Bader_charge_e": 2.73, "shift_from_the_mean_eV": 0.02}]}], "structure_in_r²SCAN": {"shape": "One Ti lies between the sites, with 6 C at 1.97 to 2.44 Å and 6 Si at 2.33 to 2.48 Å.", "largest_force_eV_per_Å": 0.02, "triplet_above_the_closed_shell_at_this_structure_and_k_point_eV": 1.55, "nearest_and_most_shifted_atoms": {"columns": "atom, x, y and z (Å from the defect's middle), Bader charge (e), and initial-state shift (eV; C 1s, Si 2p and Ti 2p) from its own site in the perfect crystal, or for one of the defect's own atoms from its reference", "rows": ["Ti1 0.000 0.000 0.000 +1.54 +2.09", "C2 0.005 -1.789 0.828 -2.41 +3.17", "C3 -1.549 0.897 0.826 -2.41 +3.16", "C4 1.554 0.894 0.825 -2.42 +3.15", "Si5 -1.692 0.977 -1.273 +2.62 +2.40", "Si6 0.003 -1.955 -1.275 +2.62 +2.40", "Si7 1.700 0.978 -1.270 +2.62 +2.40", "C8 -1.515 -0.877 -1.684 -2.63 +2.49", "C9 0.004 1.754 -1.684 -2.63 +2.48", "C10 1.525 -0.878 -1.687 -2.63 +2.48", "Si11 0.005 1.928 1.566 +2.66 +2.15", "Si12 1.673 -0.962 1.565 +2.66 +2.13", "Si13 -1.670 -0.964 1.567 +2.66 +2.16", "C14 0.005 3.592 0.830 -2.72 +1.49", "C15 3.114 -1.794 0.827 -2.72 +1.48", "C16 -3.111 -1.798 0.831 -2.72 +1.50"]}, "references": {"Ti_Si(0)": "One Ti lies on a 4-fold site of Si, with 4 C at 2.00 to 2.02 Å. The site of Si that holds Ti is of kind 1 of 2, which has 4 C at 1.88 to 1.89 Å in the perfect crystal."}, "primitive_cell_Å": ["3.0779 0.0000 0.0000", "-1.5390 2.6655 0.0000", "0.0000 0.0000 10.0772"], "supercell_matrix": [[0, 4, 0], [2, -1, -1], [-5, -2, 0]], "nearest_image_Å": 12.3}, "run_times": ["r²SCAN relaxation in VASP, with core levels and a triplet's single point, 2 runs (160 to 161 atoms): 411 to 649 s each on 16 vCPUs (AMD EPYC, Intel Xeon).", "r²SCAN relaxation of the perfect cell in VASP, with core levels and Bader charges (160 atoms): 369 s on 16 vCPUs (AMD EPYC).", "r²SCAN single point in VASP, and its Bader charges in critic2, 3 runs (160 to 161 atoms): 176 to 319 s each on 16 vCPUs (AMD EPYC).", "r²SCAN single points without a core hole and with each, in VASP, from a semilocal warm-up, 4 runs (160 to 161 atoms): 379 to 1,298 s each on 16 vCPUs (AMD EPYC, Intel Xeon).", "HSE06 single point without a core hole, in VASP, from a semilocal warm-up, 3 runs (160 to 161 atoms): 464 to 651 s each on 16 vCPUs (AMD EPYC).", "HSE06 single point with a core hole, in VASP, from a semilocal warm-up, 8 runs (160 to 161 atoms): 397 to 6,237 s each on 16 vCPUs (AMD EPYC, Intel Xeon).", "PBEsol single points without a core hole and with each, in VASP, from a semilocal warm-up, 4 runs (160 to 161 atoms): 191 to 546 s each on 16 vCPUs (AMD EPYC, Intel Xeon).", "PBEsol single point without a core hole, in VASP, from a semilocal warm-up (160 atoms): 72 s on 16 vCPUs (AMD EPYC)."]}